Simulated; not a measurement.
{"formula": "HgCdTe2", "space_group": "P-4m2", "property": "refractive index and optical absorption", "method": {"name": "r²SCAN+rVV10 by independent particles, moved to HSE06's gap, without excitons, local fields, phonons or spin–orbit coupling", "program": "dft", "known_error": "In our test on PbTe, whose gap spin–orbit coupling nearly closes, this method falsely made it a solar cell of 28% efficiency."}, "notes": ["The remaining notes are on the crystal's structure and ground state.", "The ground state's two gaps alone don't show whether spin–orbit coupling has inverted the bands.", "With spin–orbit coupling a gap in r²SCAN+rVV10 is usually too narrow, unless the bands are inverted, so it needn't be nearer the real one than the gap without."], "caution": "Some of these results are doubtful; see the notes after them.", "values": {"refractive_index_at_long_wavelengths": 3.1, "electronic_permittivity": 9.58, "refractive_index_at_589_nm": 3.43, "refractive_index_at_589_nm_by_polarisation": {"across c": 3.43, "along c": 3.41}, "birefringence_at_long_wavelengths": 0.015, "birefringence_at_589_nm": 0.024, "abbe_number": null, "onset_of_direct_absorption_at_1_per_μm_eV": 0.76, "onset_above_band_gap_eV": 0.04, "onset_of_direct_absorption_at_10_per_μm_eV": 2.1, "direct_absorption_at_589_nm_per_μm": 10, "efficiency_of_an_ideal_solar_cell_0.5_μm_thick_by_direct_absorption_percent": 22.9}, "structure": {"cell": {"a": 4.615, "c": 6.511}, "sites": [["Hg", "1a", 0, 0, 0], ["Cd", "1c", 0.5, 0.5, 0.5], ["Te", "2g", 0, 0.5, 0.2511]], "relaxed_in": "r²SCAN+rVV10", "starting_structure": "an ordered model of a disordered alloy, made by putting other elements into a structure from the Materials Project or the Crystallography Open Database and relaxing it with the learned potential PET-OMat"}, "ground_state": {"method": "r²SCAN+rVV10", "program": "dft", "energy_above_hull_meV_per_atom": 5, "magnetic_order": "none"}, "notes_on_the_results": {"notes": ["Spin–orbit coupling takes much of HSE06's gap, so this spectrum, which lacks it, may be far from the real one.", "Every transition is moved up by 0.42 eV, which makes the least direct gap 0.72 eV, as in HSE06. That is also its band gap.", "The transition across r²SCAN+rVV10's least direct gap, at Γ, is allowed: its Kane energy 2|p|²/m is 11.29 eV, as a mean over polarisations. That is summed over the 3 transitions within about 0.03 eV of the lowest.", "The polarisations' onsets lie close together: their spread, from where one reaches 1 per μm to where all do, is 0.01 eV.", "Up to 8 eV, the mean ε₂, smoothed, has peaks of 11 at 2.7 eV, 9.7 at 4.6 eV, 12 at 5.3 eV and 9.3 at 6.5 eV.", "Light of 589 nm lies above the direct gap, so the index there is the real part of a complex one, which we haven't tested and which can change fast with the wavelength. The mean index rises by 0.6140 from 656 to 486 nm, for an Abbe number of 4.0, which doesn't count, since the crystal absorbs at or near those wavelengths.", "Sunlight (AM1.5G) offers 59.6 mA/cm² above the band gap of 0.72 eV, of which a film 500 nm thick on a mirror, with no reflection at its front, absorbs 56.5. With only the radiative loss of a perfect absorber with that gap, a film's efficiency would be 22.9%. That is as uncertain as the absorption near the edge.", "The shift exceeds the gap that it corrects, so the strength of the absorption near the edge is uncertain.", "Spin–orbit coupling, which is left out, narrows the least direct gap by 0.30 eV, and may move the onsets by as much. A solar cell's efficiency could be far from this one.", "Spin–orbit coupling may invert these bands, which would make this spectrum's edge false.", "The onsets share the error of HSE06's gap. In our tests on 27 semiconductors to which it gave under 1 eV, HSE06 missed the measured gap by 0.2 eV on average.", "The remaining notes are on the crystal's structure and ground state.", "In r²SCAN+rVV10, a gap as narrow as this crystal's is often half the real one, or less."]}, "run_times": {"this_property": ["HSE06 single point (4 atoms, 108 k-points): 9 s on 16 vCPUs (Intel Xeon Platinum 8488C).", "r²SCAN+rVV10 single point with independent-particle optics, 2 runs (4 atoms, 256 k-points): 9 s (1 k-point for the optics, 7 empty bands) and 2.2 min (25 empty bands) on 4 vCPUs (AMD EPYC).", "Together these used 12 vCPU-minutes."]}}